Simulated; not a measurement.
{"material": "amorphous Mg₀.₈Al₀.₂O₀.₆₇N₀.₂₉ on GaN", "family": "amorphous insulators on GaN and silicon carbide", "design": {"channel": "GaN", "host": "Mg", "guest": "Al", "share": 0.2, "nitrogen": 0.3}, "what": "one cell of amorphous Mg₀.₈Al₀.₂O₀.₆₇N₀.₂₉", "formula": "Al14Mg56N20O47", "method": "Quenched from the melt with the learned potential PET-MAD, which also gave the vibrations, and relaxed with its cell in r²SCAN (our DFT code). The gap with vibrations is from one snapshot, so its difference from the gap at rest is noisy. A gap is at Γ. It passes over one filled level for every 20 anions, and up to as many empty ones that are spread over fewer than ten atoms. The optical permittivity is from r²SCAN in VASP.", "check_against_measurements": {"summary": "Barriers for holes were compared with 18 photoemission values from three groups, mostly of simple oxides on GaN. A change of insulator within one group's values was 0.63 eV off, against 1.03 eV for predicting no change, but among the metal oxides alone it was hardly better than predicting no change. Barriers for electrons failed the same check (1.6 eV off, no better than no change), and oxynitrides, the interface's own dipole and the other properties are unchecked.", "properties": {"barrier for holes": {"bar": "missed, with an error in a change of 0.63 eV, where 0.5 was allowed and predicting no change gives 1.03", "least_change_taken_as_resolved": "0.65 eV"}}, "failed": {"barrier for electrons": "an error in a change of 1.63 eV, against a bar of 0.50 and 1.60 for predicting no change"}}, "known_limit": "Against 12 measured cases on GaN and SiC, ten of this method's conduction edges were within about 0.8 eV, as often high as low. MgO's was about 3 eV too low, and that of an oxide of Al and Ti 1.5 eV too high. So a change in the barrier for electrons between insulators was no better than predicting none.", "caveats": ["By our own rule, a cell is partly crystallised if its cations' strongest Bragg peak is over half a perfect crystal's. Glassy ones have 0.15 to 0.4 of it, and some lie between.", "The hybrid's gaps of these glasses can miss those of real films by about 2 eV either way. Silica's is 9.9 eV against a measured 8.9 (Afanas'ev and Stesmans, 2000), and MgO's barriers on GaN are 2.3 eV for holes and 0.1 for electrons, against a measured 1.2 and 2.8 (Supardan and colleagues, 2019)."], "quench_ps": 13.8, "partly_crystallised": false, "density_g_cm3": 2.843, "optical_permittivity_zz": 3.512, "gap_ev": {"r2scan": 2.274, "hse06": 2.998, "dielectric_dependent_pbe0": 3.993, "dielectric_dependent_pbe0_with_vibrations": 3.627}, "cations": {"Al": {"anions_around": 4.0, "median_bond_angstrom": 1.814}, "Mg": {"anions_around": 4.304, "median_bond_angstrom": 2.051}}, "largest_force_left_ev_angstrom": 0.037, "structure_from_learned_potential": {"lattice_angstrom": [[11.727, 0.0, 0.0], [0.0, 11.727, 0.0], [0.0, 0.0, 11.727]], "sites_fractional": [["O", 0.7945, 0.3018, 0.0619], ["Mg", 0.8027, 0.6537, 0.6263], ["O", 0.7082, 0.8526, 0.1111], ["O", 0.6295, 0.9548, 0.3316], ["Mg", 0.6625, 0.6285, 0.3383], ["O", 0.594, 0.3748, 0.6417], ["Al", 0.1816, 0.9534, 0.8622], ["Mg", 0.9326, 0.4322, 0.5874], ["Mg", 0.2529, 0.3861, 0.1531], ["O", 0.2048, 0.0832, 0.5005], ["Mg", 0.2549, 0.9386, 0.421], ["N", 0.155, 0.0847, 0.7834], ["N", 0.2276, 0.5442, 0.8632], ["O", 0.3164, 0.2857, 0.5234], ["Mg", 0.554, 0.5002, 0.5347], ["O", 0.9529, 0.0624, 0.6076], ["Mg", 0.5508, 0.7605, 0.8495], ["Mg", 0.712, 0.8341, 0.4278], ["Mg", 0.2898, 0.5967, 0.0348], ["O", 0.1832, 0.8353, 0.7578], ["Al", 0.1725, 0.5827, 0.2898], ["O", 0.996, 0.6763, 0.8414], ["Al", 0.9209, 0.9305, 0.5413], ["Mg", 0.059, 0.5067, 0.8262], ["Mg", 0.8743, 0.2479, 0.439], ["N", 0.4689, 0.6873, 0.9828], ["Mg", 0.923, 0.6031, 0.39], ["O", 0.3277, 0.3039, 0.759], ["Al", 0.0317, 0.447, 0.0965], ["O", 0.4458, 0.7325, 0.714], ["N", 0.0319, 0.2158, 0.3718], ["N", 0.1099, 0.366, 0.6343], ["Al", 0.6825, 0.3627, 0.9748], ["Mg", 0.6461, 0.2052, 0.618], ["O", 0.439, 0.901, 0.1155], ["Mg", 0.5885, 0.7358, 0.6269], ["Mg", 0.369, 0.5881, 0.757], ["Mg", 0.7595, 0.8979, 0.7675], ["Mg", 0.3672, 0.1275, 0.5384], ["Mg", 0.3553, 0.6454, 0.4863], ["Mg", 0.3595, 0.8181, 0.9955], ["Mg", 0.515, 0.3268, 0.7907], ["O", 0.8991, 0.4321, 0.415], ["Mg", 0.1445, 0.5174, 0.5506], ["Mg", 0.1538, 0.2492, 0.49], ["Mg", 0.0133, 0.7454, 0.6887], ["O", 0.5374, 0.1514, 0.5111], ["Mg", 0.0939, 0.7205, 0.1375], ["O", 0.8456, 0.6792, 0.0335], ["O", 0.8446, 0.9459, 0.4139], ["N", 0.1533, 0.0427, 0.2214], ["Mg", 0.1219, 0.01, 0.6263], ["O", 0.448, 0.4641, 0.8544], ["O", 0.1662, 0.4676, 0.3851], ["O", 0.3112, 0.9733, 0.9386], ["Mg", 0.0306, 0.3837, 0.317], ["N", 0.2888, 0.312, 0.9986], ["Mg", 0.0655, 0.0506, 0.3897], ["Mg", 0.0184, 0.9944, 0.1062], ["Mg", 0.8902, 0.2782, 0.9251], ["Mg", 0.1614, 0.7067, 0.873], ["Mg", 0.6124, 0.2313, 0.3887], ["O", 0.6732, 0.499, 0.2321], ["Mg", 0.5218, 0.5248, 0.9906], ["O", 0.0675, 0.6889, 0.3194], ["O", 0.2683, 0.2719, 0.2842], ["O", 0.4137, 0.1274, 0.1121], ["O", 0.9305, 0.1921, 0.7933], ["Mg", 0.9725, 0.05, 0.8796], ["O", 0.915, 0.4761, 0.189], ["Mg", 0.1221, 0.7439, 0.4756], ["O", 0.4764, 0.1709, 0.8829], ["Mg", 0.5331, 0.4105, 0.2087], ["Mg", 0.9382, 0.8077, 0.9498], ["O", 0.6954, 0.5135, 0.9695], ["N", 0.7, 0.3006, 0.8357], ["N", 0.3205, 0.5215, 0.5995], ["Mg", 0.2909, 0.0098, 0.1115], ["O", 0.4015, 0.5115, 0.1572], ["Al", 0.8245, 0.7683, 0.1578], ["O", 0.4869, 0.2951, 0.3155], ["Mg", 0.6617, 0.1256, 0.8648], ["O", 0.6533, 0.0797, 0.0296], ["N", 0.7094, 0.0692, 0.706], ["N", 0.1506, 0.5449, 0.1398], ["O", 0.9673, 0.8322, 0.1529], ["O", 0.2959, 0.6631, 0.3199], ["N", 0.5544, 0.3324, 0.0576], ["Mg", 0.5526, 0.984, 0.699], ["O", 0.8719, 0.8295, 0.6428], ["Mg", 0.079, 0.2288, 0.7333], ["O", 0.2843, 0.7967, 0.5126], ["Mg", 0.4959, 0.0162, 0.9902], ["N", 0.0073, 0.6245, 0.5601], ["Mg", 0.3315, 0.1229, 0.7998], ["Al", 0.845, 0.1458, 0.6789], ["Mg", 0.3337, 0.8485, 0.6657], ["O", 0.3992, 0.0082, 0.3693], ["N", 0.8117, 0.7204, 0.3073], ["O", 0.0081, 0.4034, 0.948], ["Al", 0.4258, 0.6124, 0.2678], ["O", 0.3886, 0.0167, 0.667], ["O", 0.5285, 0.7217, 0.2613], ["O", 0.5624, 0.9267, 0.8565], ["O", 0.8529, 0.0409, 0.1555], ["N", 0.7568, 0.2228, 0.2999], ["Mg", 0.6671, 0.2093, 0.135], ["Mg", 0.9565, 0.8305, 0.3293], ["O", 0.827, 0.5038, 0.7181], ["Al", 0.7648, 0.9773, 0.042], ["O", 0.0691, 0.9223, 0.9543], ["Mg", 0.3547, 0.3798, 0.3924], ["O", 0.7, 0.7223, 0.7675], ["Al", 0.3061, 0.407, 0.8775], ["Al", 0.7392, 0.3792, 0.7063], ["Al", 0.1382, 0.1992, 0.2496], ["N", 0.8386, 0.9424, 0.9117], ["N", 0.8108, 0.2806, 0.5985], ["N", 0.077, 0.3101, 0.1584], ["Mg", 0.7907, 0.6143, 0.87], ["Al", 0.4308, 0.244, 0.0161], ["Mg", 0.4887, 0.8969, 0.2707], ["N", 0.6657, 0.6349, 0.5139], ["Mg", 0.393, 0.1607, 0.2742], ["N", 0.061, 0.8991, 0.4741], ["Mg", 0.9105, 0.2067, 0.153], ["Mg", 0.793, 0.3977, 0.2827], ["Mg", 0.7846, 0.5424, 0.1092], ["O", 0.5987, 0.8852, 0.5649], ["Al", 0.2776, 0.3755, 0.6374], ["Mg", 0.1237, 0.2507, 0.0014], ["O", 0.9914, 0.1513, 0.0102], ["Mg", 0.5434, 0.9968, 0.4625], ["Mg", 0.5608, 0.7736, 0.1005], ["Mg", 0.7682, 0.0396, 0.2987], ["O", 0.214, 0.7488, 0.0251], ["O", 0.4617, 0.5253, 0.3892]]}, "structure_after_r2scan": {"lattice_angstrom": [[11.546, -0.19, 0.19], [-0.19, 11.726, 0.099], [0.19, 0.099, 11.963]], "sites_fractional": [["O", 0.7939, 0.3011, 0.0584], ["Mg", 0.7842, 0.6538, 0.6169], ["O", 0.7133, 0.8439, 0.111], ["O", 0.6308, 0.9514, 0.3343], ["Mg", 0.6553, 0.6251, 0.344], ["O", 0.5943, 0.3671, 0.6424], ["Al", 0.1798, 0.9522, 0.8675], ["Mg", 0.9381, 0.4366, 0.5812], ["Mg", 0.2559, 0.3901, 0.1512], ["O", 0.2075, 0.0837, 0.5077], ["Mg", 0.2543, 0.9383, 0.432], ["N", 0.1551, 0.0837, 0.7888], ["N", 0.2273, 0.5437, 0.8578], ["O", 0.3226, 0.29, 0.5203], ["Mg", 0.5315, 0.4947, 0.5447], ["O", 0.9548, 0.0533, 0.6173], ["Mg", 0.5439, 0.7588, 0.8539], ["Mg", 0.711, 0.8346, 0.4301], ["Mg", 0.2854, 0.599, 0.028], ["O", 0.177, 0.839, 0.76], ["Al", 0.1763, 0.5875, 0.2845], ["O", 0.9824, 0.6686, 0.8343], ["Al", 0.9222, 0.9278, 0.5434], ["Mg", 0.0611, 0.4987, 0.8214], ["Mg", 0.8732, 0.2514, 0.4376], ["N", 0.4609, 0.6843, 0.9901], ["Mg", 0.9248, 0.603, 0.3891], ["O", 0.3279, 0.3056, 0.7584], ["Al", 0.0328, 0.4441, 0.0965], ["O", 0.4373, 0.7401, 0.7261], ["N", 0.0358, 0.2178, 0.3805], ["N", 0.1173, 0.3661, 0.6342], ["Al", 0.6893, 0.3699, 0.9748], ["Mg", 0.648, 0.2017, 0.6116], ["O", 0.4354, 0.8993, 0.1163], ["Mg", 0.5771, 0.7381, 0.6317], ["Mg", 0.3695, 0.5885, 0.7524], ["Mg", 0.754, 0.8988, 0.769], ["Mg", 0.3696, 0.133, 0.544], ["Mg", 0.3698, 0.6509, 0.4785], ["Mg", 0.3527, 0.8174, 0.9994], ["Mg", 0.5211, 0.3288, 0.7948], ["O", 0.8983, 0.4328, 0.4113], ["Mg", 0.1577, 0.5155, 0.5445], ["Mg", 0.155, 0.2485, 0.4952], ["Mg", 0.006, 0.7345, 0.6797], ["O", 0.5401, 0.1469, 0.508], ["Mg", 0.0655, 0.7109, 0.1291], ["O", 0.888, 0.6883, 0.0641], ["O", 0.851, 0.9543, 0.4182], ["N", 0.1516, 0.0498, 0.2226], ["Mg", 0.1229, 0.0084, 0.6367], ["O", 0.4534, 0.4686, 0.8507], ["O", 0.1736, 0.4708, 0.3817], ["O", 0.3091, 0.9736, 0.9433], ["Mg", 0.0354, 0.3856, 0.3175], ["N", 0.2904, 0.3162, 0.9974], ["Mg", 0.0654, 0.051, 0.3945], ["Mg", 0.0172, 0.9987, 0.1102], ["Mg", 0.8917, 0.2761, 0.923], ["Mg", 0.1549, 0.7036, 0.8676], ["Mg", 0.6107, 0.2268, 0.3823], ["O", 0.6762, 0.5028, 0.231], ["Mg", 0.5209, 0.5236, 0.991], ["O", 0.068, 0.6867, 0.3179], ["O", 0.2684, 0.2759, 0.2788], ["O", 0.4122, 0.1282, 0.1103], ["O", 0.9323, 0.1925, 0.7922], ["Mg", 0.9745, 0.051, 0.88], ["O", 0.9153, 0.4762, 0.1861], ["Mg", 0.1279, 0.7385, 0.4711], ["O", 0.4768, 0.1743, 0.884], ["Mg", 0.5356, 0.41, 0.2062], ["Mg", 0.9324, 0.8076, 0.9435], ["O", 0.7079, 0.523, 0.9704], ["N", 0.7066, 0.3085, 0.8383], ["N", 0.3409, 0.5219, 0.5955], ["Mg", 0.2873, 0.0078, 0.1154], ["O", 0.4012, 0.5058, 0.1604], ["Al", 0.8321, 0.7783, 0.1754], ["O", 0.4888, 0.2875, 0.3084], ["Mg", 0.6621, 0.13, 0.8637], ["O", 0.6507, 0.0771, 0.0258], ["N", 0.7069, 0.0714, 0.7081], ["N", 0.1525, 0.5426, 0.1409], ["O", 0.9721, 0.8496, 0.1781], ["O", 0.3012, 0.6667, 0.3204], ["N", 0.555, 0.3377, 0.0544], ["Mg", 0.5502, 0.983, 0.7017], ["O", 0.8656, 0.8196, 0.6364], ["Mg", 0.088, 0.2302, 0.7391], ["O", 0.2908, 0.7946, 0.5161], ["Mg", 0.4906, 0.0163, 0.9879], ["N", 0.0169, 0.6163, 0.5554], ["Mg", 0.332, 0.1243, 0.8023], ["Al", 0.8489, 0.1456, 0.68], ["Mg", 0.3297, 0.8491, 0.6679], ["O", 0.3982, 0.0052, 0.364], ["N", 0.8109, 0.7236, 0.3217], ["O", 0.0111, 0.4029, 0.9504], ["Al", 0.427, 0.6088, 0.2636], ["O", 0.3869, 0.0195, 0.6703], ["O", 0.5308, 0.7214, 0.2585], ["O", 0.5573, 0.925, 0.858], ["O", 0.8445, 0.0432, 0.1502], ["N", 0.7605, 0.2232, 0.2969], ["Mg", 0.662, 0.2061, 0.1302], ["Mg", 0.9642, 0.8322, 0.3397], ["O", 0.8212, 0.5078, 0.704], ["Al", 0.7616, 0.9755, 0.0399], ["O", 0.0633, 0.9227, 0.96], ["Mg", 0.3555, 0.3783, 0.3817], ["O", 0.6915, 0.7184, 0.766], ["Al", 0.3079, 0.4084, 0.8745], ["Al", 0.7407, 0.3754, 0.7012], ["Al", 0.1345, 0.2024, 0.2521], ["N", 0.8339, 0.941, 0.9083], ["N", 0.8175, 0.2796, 0.599], ["N", 0.0714, 0.3075, 0.1603], ["Mg", 0.7925, 0.6041, 0.8436], ["Al", 0.4303, 0.2462, 0.0156], ["Mg", 0.4894, 0.8951, 0.2678], ["N", 0.6428, 0.6366, 0.5169], ["Mg", 0.3844, 0.1572, 0.2707], ["N", 0.0655, 0.8943, 0.4776], ["Mg", 0.9056, 0.2092, 0.1474], ["Mg", 0.7937, 0.3994, 0.2796], ["Mg", 0.7931, 0.552, 0.109], ["O", 0.5946, 0.8873, 0.5683], ["Al", 0.2865, 0.3764, 0.6352], ["Mg", 0.125, 0.2507, 0.0076], ["O", 0.9895, 0.1526, 0.0067], ["Mg", 0.5374, 0.9916, 0.4618], ["Mg", 0.5584, 0.7716, 0.0997], ["Mg", 0.7728, 0.041, 0.3002], ["O", 0.2002, 0.7448, 0.0164], ["O", 0.465, 0.5208, 0.3803]]}, "run_times": ["r²SCAN and HSE06 on the channel's crystal in our DFT code (4 atoms): 11 s on 16 vCPUs (Intel Xeon).", "melt, quench and vibrations of the glass with PET-MAD, 6 runs (137 atoms): 3,003 to 3,242 s each on 4 vCPUs (AMD EPYC).", "r²SCAN relaxation of the glass in our DFT code, 6 runs (137 atoms): 147 to 644 s each on 16 vCPUs (Intel Xeon).", "levels of the glass in our DFT code, once with HSE06 and twice with dielectric-dependent PBE0, 6 runs (137 atoms): 400 to 563 s each on 16 vCPUs (Intel Xeon).", "melt and quench of the insulator on the channel with PET-MAD, 10 runs (321 atoms): 620 to 3,644 s each on 16 vCPUs (AMD EPYC, Intel Xeon).", "r²SCAN relaxation of the stack in our DFT code, 10 runs (411 atoms): 409 to 1,240 s each on 16 vCPUs (Intel Xeon)."]}